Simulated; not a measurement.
{"property": "formation energy and charge levels of a defect in a 2D semiconductor or insulator", "host": "monolayer InSe (GaSe type)", "formula": "InSe", "defect": "an interstitial of In inside the layer", "symbol": "In_i", "series": ["Interstitials in monolayer InSe, with what is put in changing", "Monolayers with In as an interstitial, with the host changing"], "method": "Plane-wave PAW DFT in our DFT code, on a free-standing monolayer that repeats only in its plane, with no symmetry and no vibrations. r²SCAN+rVV10 made 91 rough relaxations in a cell of 36 sites at one k-point, from different sites, remade bonds, random moves and net spins, and from the lowest neutral shapes among 120 relaxations in the learned potential PET-MAD and in another. r²SCAN+rVV10 relaxed the lowest few at each charge in the main cell of 144 sites at Γ, and HSE06, which has no dispersion here, relaxed the lowest few of those, and each charge's shape at the next. r²SCAN+rVV10 also tried HSE06's lowest. rev-vdW-DF2 relaxed only r²SCAN+rVV10's lowest, or failing that HSE06's. Each of these three functionals has its own lattice, which is held. Forces were brought under 0.025 eV/Å. The charges from −2 to +2 were tried. The screened hybrid is a single point on HSE06's structure. It is r²SCAN with a share of exact exchange that follows the sheet's calculated screening, from 14% at short range to 100% at long range. Spin–orbit coupling is only in the values that name it, which are single points with any moment along the normal. Each listed charge's lowest state in the main cell was tested by our DFT code's search for lower electronic states. A charged cell is corrected to a lone defect by our own form of the dielectric-slab correction (after Komsa and others, Phys. Rev. X 4, 031044), with r²SCAN+rVV10's static polarisabilities and the far atoms' potentials. The large cell has 256 sites.", "lab_check_and_known_error": "This kind missed its lab check for levels, sites and ionisation energies, and passed it for the type of doping. The levels were measured by tunnelling in Mo and W dichalcogenides on substrates, while these sheets are free, and are themselves uncertain by 0.1 to 0.35 eV. With spin–orbit shifts added, HSE06's one-electron levels missed 21 measured depths by 0.30 eV on average (14% of the gap, against a mark of 10%), mostly by being shallower, and ordered 87% of clearly different pairs rightly. Its charge transition levels missed 12 by 0.29 eV (15%), the screened hybrid's by 0.27 (14%), and both ordered only 55% rightly. HSE06 had the measured type of doping in 24 of 26 cases, and the site, shape or spin in 10 of 14, some of them measured on thicker crystals, and two hosts' ionisation energies missed by 3% on average. Before doubtful measurements were set aside those were 25 of 29, 10 of 15 and, for three hosts, 6%. No formation energy was checked against a measurement. In r²SCAN+rVV10, and mostly in Mo and W dichalcogenides, a cell about twice as large moved formation energies and levels by 0.02 eV on average (under 1% of the mean energy or gap), though a shallow carrier's can move by 0.2. In that functional VASP repeated 49 formation energies to 0.02 eV on average (0.7% of their mean size), and 99 levels to under 0.01 eV (0.3% of the gap). In 59 cases from across this kind, a search with three times the starts found an HSE06 state that was over 0.1 eV lower (4% of a typical gap) at 10 of 195 charges, by up to 0.85 eV, though at none in a Mo or W dichalcogenide.", "definitions": "A defect counts as named while its guests stay near their sites and no other atom leaves its own by most of a bond. Other defects of the same atoms, such as swaps, weren't searched in full. Charge transition levels are thermodynamic, between the lowest shapes and spins found at each charge, and include the weakly screened energy of charging a sheet in vacuum. Of the band gaps, only the screened hybrid's and G₀W₀'s have that energy too, so a level just beyond another method's edge (a negative depth) can be inside a free sheet's gap. The screened hybrid's depths can be a few tenths of an eV too large, as its gap is mostly wider than G₀W₀'s and lacks spin–orbit coupling. A substrate or a dielectric would narrow the gap, and make donors and acceptors shallower. A carrier spreads over the cell if its mean weight on the outer half of the atoms is over 60% of that on all. A charge that is only such a carrier isn't counted, and a method that doesn't hold a charge has no value for its levels. A defect that is positive at mid-gap acts as a donor, and one that is negative as an acceptor, while a neutral one may still be a deep trap. There two charges are given where a level lies within 0.1 eV, and a neutral defect's spread carrier counts as given up. The screening length is 2π times the in-plane polarisability. One-electron levels are Kohn–Sham eigenvalues above that method's valence band, aligned by the far atoms with no charge correction. They're among the ten bands on either side of the last filled one, less those that spread over the cell. Without spin or spin–orbit coupling each holds two electrons. HSE06's solid reservoirs have r²SCAN+rVV10's cells, which are scaled to its own minimum unless they hold layers, chains or molecules. In a limit that is rich in one of the host's elements, the monolayer sets the other's, and no further compound is considered. A method in which the monolayer is unstable against its elements has no such limits. Heights count from the bent sheet, and nearest atoms are in Å from the defect's middle, with z along the normal. Moments are Hirshfeld's. A small v is a vacancy.", "notes": ["In HSE06 and r²SCAN+rVV10 neutral In_i is metastable, since the same atoms are lower as another defect, which is described at the end. No barrier between them was calculated, and no other neutral value is of that form.", "At the charge -2, r²SCAN+rVV10 didn't hold a further electron at the defect.", "This interstitial is highly metastable, and pushes one of the host's atoms off its site at only some charges. Each form is the lowest that stayed inside the sheet, so its levels and its stable and mid-gap charges may join different centres, and depend on which forms count."], "host_values": {"lattice_constants_Å": {"HSE06": [4.039], "r²SCAN+rVV10": [4.007], "rev-vdW-DF2": [4.049]}, "bonds_in_HSE06_Å": {"In–Se": [2.65], "In–In": [2.8]}, "band_gap_eV": {"HSE06": 2.27, "screened hybrid": 3.18, "r²SCAN+rVV10": 2.07, "rev-vdW-DF2": 1.46, "r²SCAN+rVV10 with spin–orbit coupling": 2.05, "G₀W₀ from r²SCAN, on HSE06's structure": 3.02}, "valence_band_from_the_vacuum_eV": {"HSE06": -6.43, "screened hybrid": -6.95, "r²SCAN+rVV10": -6.27, "rev-vdW-DF2": -6.16, "r²SCAN+rVV10 with spin–orbit coupling": -6.24}, "static_screening_length_in_r²SCAN+rVV10_Å": 40.1, "carriers_trapped_by_the_perfect_sheet": {"about": "In the same cells and methods, the sheet with no defect was searched for a pair of holes or of electrons that traps itself, from joined atoms and broken bonds, and in HSE06 for a single carrier, from a few distortions. A positive depth means that they are lower trapped than in the band, and a negative one that the state is metastable. No barrier to trapping was calculated, and none of this was checked against a measurement.", "states": [{"carriers": "a hole", "structure_in_HSE06": "No bond is made or broken. The largest moment is 0.09 μB, on Se.", "transition": "(+1/0)", "above_the_valence_band_eV": {"HSE06": -0.24, "screened hybrid": 0.2}}, {"carriers": "two holes", "structure_in_HSE06": "One In lies 1.09 Å outwards from a site of In, with 3 Se at 2.52 Å. One In lies 1.09 Å outwards from a site of In, with 3 Se at 2.52 Å. Those two sites are 2.80 Å apart, one above the other.", "transition": "(+2/0)", "above_the_valence_band_eV": {"HSE06": -0.41, "screened hybrid": -0.05, "r²SCAN+rVV10": -0.74}}]}, "formation_energy_eV_per_formula_unit": {"HSE06": -1.29, "r²SCAN+rVV10": -1.2, "rev-vdW-DF2": -0.89}}, "formation_energy_when_neutral_eV": {"caution": "Some of these results are doubtful; see the notes after them.", "from solid In (I4/mmm)": {"HSE06": 2.75, "r²SCAN+rVV10": 2.62, "rev-vdW-DF2": 2.34, "r²SCAN+rVV10 in the large cell": 2.61}, "In-rich": {"HSE06": 2.75, "r²SCAN+rVV10": 2.62, "rev-vdW-DF2": 2.34}, "Se-rich": {"HSE06": 4.04, "r²SCAN+rVV10": 3.82, "rev-vdW-DF2": 3.22}, "notes_on_the_results": {"caution": ["At the charge 0 the same atoms were 1.5 eV lower as another defect, in HSE06, which isn't counted."]}}, "energy_released_as_the_free_neutral_atom_joins_the_sheet_eV": {"HSE06": -0.44, "r²SCAN+rVV10": 0.03, "rev-vdW-DF2": 0.09, "r²SCAN+rVV10 in the large cell": 0.03}, "charge_with_the_Fermi_level_at_mid_gap": {"HSE06": "+1", "screened hybrid": "+1", "r²SCAN+rVV10": "+1", "rev-vdW-DF2": "+1"}, "charges_stable_within_the_gap": {"HSE06": [1, 0, -1], "screened hybrid": [1, 0, -1]}, "charge_transition_levels": [{"transition": "(+2/+1)", "from_the_vacuum_eV": {"HSE06": -7.04, "screened hybrid": -7.09, "r²SCAN+rVV10": -7.04, "rev-vdW-DF2": -7.11, "r²SCAN+rVV10 with spin–orbit coupling": -7.03, "r²SCAN+rVV10 in the large cell": -7.06}, "above_the_valence_band_eV": {"HSE06": -0.61, "screened hybrid": -0.15, "r²SCAN+rVV10": -0.78, "rev-vdW-DF2": -0.95, "r²SCAN+rVV10 with spin–orbit coupling": -0.79, "r²SCAN+rVV10 in the large cell": -0.79}, "below_the_conduction_band_eV": {"HSE06": 2.88, "screened hybrid": 3.33, "r²SCAN+rVV10": 2.85, "rev-vdW-DF2": 2.41, "r²SCAN+rVV10 with spin–orbit coupling": 2.84, "r²SCAN+rVV10 in the large cell": 2.86}, "notes_on_the_results": {"caution": ["In HSE06 and the screened hybrid the perfect sheet's own level for trapped holes is deeper than this one or within 0.2 eV of it, so in this step the defect holds them little better, if at all."]}}, {"transition": "(+1/0)", "caution": "Some of these results are doubtful; see the notes after them.", "from_the_vacuum_eV": {"HSE06": -4.9, "screened hybrid": -5.0, "r²SCAN+rVV10": -4.96, "rev-vdW-DF2": -5.03, "r²SCAN+rVV10 with spin–orbit coupling": -4.96, "r²SCAN+rVV10 in the large cell": -4.96}, "above_the_valence_band_eV": {"HSE06": 1.53, "screened hybrid": 1.95, "r²SCAN+rVV10": 1.31, "rev-vdW-DF2": 1.13, "r²SCAN+rVV10 with spin–orbit coupling": 1.28, "r²SCAN+rVV10 in the large cell": 1.31}, "below_the_conduction_band_eV": {"HSE06": 0.74, "screened hybrid": 1.23, "r²SCAN+rVV10": 0.76, "rev-vdW-DF2": 0.33, "r²SCAN+rVV10 with spin–orbit coupling": 0.77, "r²SCAN+rVV10 in the large cell": 0.76}, "notes_on_the_results": {"caution": ["At the charge 0 the same atoms were 1.5 eV lower as another defect, in HSE06, which isn't counted."]}}, {"transition": "(0/-1)", "caution": "Some of these results are doubtful; see the notes after them.", "from_the_vacuum_eV": {"HSE06": -4.43, "screened hybrid": -4.47, "r²SCAN+rVV10": -4.46, "rev-vdW-DF2": -4.62, "r²SCAN+rVV10 with spin–orbit coupling": -4.46, "r²SCAN+rVV10 in the large cell": -4.46}, "above_the_valence_band_eV": {"HSE06": 2.01, "screened hybrid": 2.47, "r²SCAN+rVV10": 1.81, "rev-vdW-DF2": 1.54, "r²SCAN+rVV10 with spin–orbit coupling": 1.78, "r²SCAN+rVV10 in the large cell": 1.81}, "below_the_conduction_band_eV": {"HSE06": 0.26, "screened hybrid": 0.71, "r²SCAN+rVV10": 0.27, "rev-vdW-DF2": -0.07, "r²SCAN+rVV10 with spin–orbit coupling": 0.27, "r²SCAN+rVV10 in the large cell": 0.26}, "notes_on_the_results": {"caution": ["At the charge 0 the same atoms were 1.5 eV lower as another defect, in HSE06, which isn't counted."]}}], "agreement_of_the_methods": "HSE06, r²SCAN+rVV10 and rev-vdW-DF2 agree on the sign of the formation energy from the elements, and span 0.41 eV, or 15% of the largest. HSE06, screened hybrid, r²SCAN+rVV10 and rev-vdW-DF2 agree on its charge at mid-gap. From the vacuum, the 4 functionals' (+2/+1) levels span 0.07 eV, or 3% of HSE06's gap. From the vacuum, the 4 functionals' (+1/0) levels span 0.13 eV, or 6% of HSE06's gap. From the vacuum, the 4 functionals' (0/-1) levels span 0.19 eV, or 8% of HSE06's gap.", "states": [{"charge": 2, "method": "HSE06", "net_spin_μB": 1, "structure": "One In lies in the sheet's middle plane, in a hollow, with 2 Se at 2.82 Å and 6 In at 2.92 (×3), 2.93 and 3.25 (×2) Å.", "largest_moments_μB": ["In 0.18", "Se 0.10", "Se 0.10", "In 0.09", "In 0.09"], "Bader_charges_e": ["In +0.47"], "one_electron_levels_in_the_gap_eV": {"HSE06": ["0.15: up, filled, 53% on In, 47% on Se", "1.96: up, empty, 58% on Se, 42% on In", "0.71: down, empty, 56% on In, 44% on Se", "2.00: down, empty, 58% on Se, 42% on In"], "r²SCAN+rVV10 with spin–orbit coupling": ["0.06: filled", "0.39: empty", "1.70: empty", "1.73: empty", "1.94: empty", "2.02: empty"]}, "charge_correction_eV": 2.71, "nearest_atoms": ["In 0.00 0.00 0.00", "Se 1.39 0.82 -2.31", "Se 1.41 0.81 2.30", "In 1.64 -1.87 -1.52", "In 1.64 -1.87 1.52", "In -0.81 2.36 1.52", "In -0.82 2.37 -1.51", "In -2.52 -1.44 -1.45", "In -2.51 -1.44 1.47", "Se -0.54 -2.73 -2.69", "Se -2.65 0.91 -2.68", "Se -0.53 -2.73 2.70", "Se -2.63 0.91 2.71"], "next_states_found": [{"higher_by_eV": {"HSE06": 0.02}, "net_spin_μB": 1, "structure": "One In lies in the sheet's middle plane, in a hollow, with 6 In at 2.96 (×5) and 2.97 Å."}]}, {"charge": 1, "method": "HSE06", "net_spin_μB": 0, "structure": "One In lies 0.16 Å from the sheet's middle plane, in a hollow, with 6 In at 2.98 (×3) and 3.03 (×3) Å.", "Bader_charges_e": ["In +0.42"], "one_electron_levels_in_the_gap_eV": {"HSE06": ["0.08: filled, 53% on In, 47% on Se"], "r²SCAN+rVV10 with spin–orbit coupling": ["0.04 (×2): filled"]}, "charge_correction_eV": 0.68, "nearest_atoms": ["In 0.00 0.00 0.13", "In 2.32 -1.34 1.43", "In -0.01 2.68 1.43", "In -2.33 -1.33 1.43", "In 2.22 -1.28 -1.49", "In -0.01 2.56 -1.49", "In -2.22 -1.27 -1.49", "Se 0.00 -2.30 2.47", "Se 1.99 1.16 2.48", "Se -2.01 1.16 2.49", "Se 0.00 -2.34 -2.57", "Se 2.03 1.18 -2.57", "Se -2.04 1.18 -2.57"]}, {"charge": 0, "method": "HSE06", "net_spin_μB": 1, "structure": "One In lies 0.73 Å from the sheet's middle plane, with 2 Se at 2.69 and 2.91 Å and 5 In at 2.95, 2.99, 3.06, 3.20 and 3.35 Å. One In lies 0.73 Å from the sheet's middle plane, with 2 Se at 2.68 and 2.91 Å and 5 In at 2.95, 2.99, 3.06, 3.20 and 3.36 Å. A site of In is empty, and around it Se–Se is 4.08 (×2) and 4.42 Å, against 4.04 Å in the perfect sheet.", "largest_moments_μB": ["In 0.16", "In 0.16", "In 0.08"], "Bader_charges_e": ["In +0.38", "In +0.38"], "one_electron_levels_in_the_gap_eV": {"HSE06": ["0.38: up, filled, 51% on In, 49% on Se", "1.31: up, filled, 65% on In, 34% on Se", "0.56: down, filled, 53% on In, 47% on Se", "1.85: down, empty, 65% on In, 35% on Se"], "r²SCAN+rVV10 with spin–orbit coupling": ["0.36: filled", "0.50: filled", "1.16: filled", "1.53: empty"]}, "nearest_atoms": ["In 0.60 -1.39 0.69", "In -0.90 1.21 0.69", "Se -1.67 -0.96 2.46", "Se 2.41 -1.16 2.66", "Se 0.20 2.67 2.66", "In 0.31 0.18 -1.80", "In 2.57 -3.57 1.51", "In -1.81 4.01 1.51", "In -1.77 -3.43 1.38", "In -3.85 0.18 1.38", "In 2.36 -3.38 -1.34", "In -1.76 3.74 -1.34", "In -1.72 -3.36 -1.42", "In -3.78 0.20 -1.42", "Se -3.77 2.56 2.62", "Se 0.33 -4.54 2.63", "Se 2.43 -1.09 -2.74", "Se 0.27 2.66 -2.74", "In 4.32 0.12 1.40", "In 2.26 3.68 1.40"], "next_states_found": [{"higher_by_eV": {"HSE06": 0.26}, "net_spin_μB": 1, "structure": "One In lies 0.12 Å from the sheet's middle plane, in a hollow, with 6 In at 2.98 (×3) and 3.03 (×3) Å."}]}, {"charge": -1, "method": "HSE06", "net_spin_μB": 0, "structure": "One In lies 0.65 Å from the sheet's middle plane, in a hollow, with 2 Se at 2.73 and 2.92 Å and 5 In at 2.91, 3.06, 3.08, 3.13 and 3.27 Å. One In lies 0.65 Å from the sheet's middle plane, in a hollow, with 2 Se at 2.73 and 2.92 Å and 5 In at 2.91, 3.06, 3.08, 3.13 and 3.27 Å. A site of In is empty, and around it Se–Se is 4.06 (×2) and 4.41 Å, against 4.04 Å in the perfect sheet.", "Bader_charges_e": ["In +0.31", "In +0.31"], "one_electron_levels_in_the_gap_eV": {"HSE06": ["0.05: filled, 66% on Se, 34% on In", "0.63: filled, 52% on In, 48% on Se", "1.54: filled, 64% on In, 36% on Se"], "r²SCAN+rVV10 with spin–orbit coupling": ["0.04 (×2): filled", "0.60 (×2): filled", "1.39 (×2): filled"]}, "charge_correction_eV": 0.67, "nearest_atoms": ["In 0.59 -1.43 0.60", "In -0.94 1.23 0.61", "Se -1.62 -0.94 2.44", "Se 0.23 2.68 2.61", "Se 2.43 -1.14 2.61", "In 0.48 0.28 -1.76", "In -1.77 4.05 1.50", "In 2.62 -3.56 1.50", "In -1.71 -3.40 1.38", "In -3.80 0.23 1.37", "In 2.39 -3.36 -1.33", "In -1.72 3.75 -1.32", "In -1.66 -3.32 -1.41", "In -3.70 0.22 -1.41", "Se 0.38 -4.55 2.64", "Se -3.75 2.61 2.64", "Se 2.52 -1.12 -2.80", "Se 0.29 2.74 -2.80", "In 2.28 3.70 1.36", "In 4.34 0.12 1.36", "Se -1.72 -0.99 -2.69"], "next_states_found": [{"higher_by_eV": {"HSE06": 0.16}, "net_spin_μB": 0, "structure": "One In lies in the sheet's middle plane, bridging two atoms, with 6 In at 2.73 (×2) and 3.23 (×4) Å. Of the host's atoms, these have drawn apart: In–In from 2.80 to 4.18 Å. The sheet bends by 0.2 Å across the cell."}]}], "lowest_neutral_shapes_of_the_search": [{"method": "r²SCAN+rVV10, roughly, in the small cell", "above_the_lowest_eV": 0.0, "net_spin_μB": 1, "structure": "One In lies 0.65 Å from the sheet's middle plane, with 2 Se at 2.68 and 2.89 Å and 5 In at 2.92, 2.94, 3.00, 3.20 and 3.25 Å. One In lies 0.68 Å from the sheet's middle plane, with 2 Se at 2.67 and 2.87 Å and 5 In at 2.94 (×2), 3.00, 3.23 and 3.27 Å. A site of In is empty, and around it Se–Se is 3.89, 3.91 and 4.16 Å, against 4.01 Å in the perfect sheet."}, {"method": "r²SCAN+rVV10, roughly, in the small cell", "above_the_lowest_eV": 0.2, "net_spin_μB": 1, "structure": "One In lies 0.93 Å outwards and 0.87 Å sideways from a site of In, with 3 Se at 2.59, 2.68 and 3.08 Å and 1 In at 2.68 Å. From it, that site's other neighbours are 1 In at 4.66 Å. One In lies 1.04 Å inwards and 1.07 Å sideways from a site of In, with 4 In at 2.68, 2.70, 3.21 and 3.27 Å and 1 Se at 2.85 Å. The sheet bends by 0.1 Å across the cell."}, {"method": "r²SCAN+rVV10, roughly, in the small cell", "above_the_lowest_eV": 0.22, "net_spin_μB": 1, "structure": "One In lies 1.06 Å outwards from a site of In, with 3 Se at 2.63 and 2.70 (×2) Å and 1 In at 2.68 Å. One In lies 1.07 Å outwards and 0.06 Å sideways from a site of In, with 3 Se at 2.63 and 2.70 (×2) Å and 1 In at 2.68 Å. One In lies 1.39 Å inwards and 1.09 Å sideways from a site of In, with 6 In at 2.68 (×2), 3.29 (×2), 3.32 and 3.36 Å. Those two sites are 2.78 Å apart, one above the other."}, {"method": "r²SCAN+rVV10, roughly, in the small cell", "above_the_lowest_eV": 0.22, "net_spin_μB": 1, "structure": "One In lies 1.13 Å outwards and 0.35 Å sideways from a site of In, with 3 Se at 2.63, 2.66 and 2.76 Å and 1 In at 2.68 Å. From it, that site's other neighbours are 1 In at 4.88 Å. One In lies 1.30 Å inwards and 1.06 Å sideways from a site of In, with 5 In at 2.68 (×2), 3.28, 3.30 and 3.36 Å."}], "the_same_neutral_atoms_as_another_defect": {"lower_by_eV": {"HSE06": 1.53, "r²SCAN+rVV10": 1.29}, "method": "HSE06", "net_spin_μB": 1, "structure": "One In lies 2.08 Å beyond the sheet's outer plane of atoms, in a hollow, with 3 Se at 3.12 Å."}, "run_times": ["r²SCAN+rVV10 single point in our DFT code (36 atoms): 12 s on 4 vCPUs (AMD EPYC).", "r²SCAN+rVV10 rough relaxations of the search, up to eight in turn, in our DFT code, 19 runs (37 atoms): 45 to 2,661 s each on 4 vCPUs (AMD EPYC, Intel Xeon).", "relaxations with a learned potential, and not DFT (37 atoms): 8 s on one shared H100.", "relaxations with the learned potential PET-MAD, and not DFT (37 atoms): 91 s on 16 vCPUs (AMD EPYC).", "r²SCAN+rVV10 single point in our DFT code, 6 runs (144 to 145 atoms): 69 to 461 s each on 16 vCPUs (AMD EPYC, Intel Xeon).", "r²SCAN+rVV10 relaxation in our DFT code, 15 runs (145 atoms): 133 to 757 s each on 16 vCPUs (AMD EPYC, Intel Xeon).", "HSE06 single point in our DFT code (144 atoms): 15 s on one H200.", "HSE06 relaxation in our DFT code, 2 runs (145 atoms): 690 to 749 s each on 16 vCPUs (Intel Xeon).", "HSE06 relaxation in our DFT code, 11 runs (145 atoms): 16 to 27 s each on one H200.", "HSE06 relaxation in our DFT code, 3 runs (145 atoms): 20 to 40 s each on one H100.", "r²SCAN+rVV10 search for a lower electronic state in our DFT code, 6 runs (145 atoms): 266 to 1,192 s each on 16 vCPUs (AMD EPYC, Intel Xeon).", "HSE06 search for a lower electronic state in our DFT code, 3 runs (145 atoms): 46 to 61 s each on one H100.", "screened hybrid single point in our DFT code (144 atoms): 53 s on one H200.", "screened hybrid single point with a search for a lower electronic state in our DFT code (145 atoms): 164 s on one H100.", "rev-vdW-DF2 single point in our DFT code (144 atoms): 48 s on 16 vCPUs (AMD EPYC).", "rev-vdW-DF2 relaxation with a search for a lower electronic state in our DFT code, 4 runs (145 atoms): 144 to 1,146 s each on 16 vCPUs (AMD EPYC, Intel Xeon).", "r²SCAN+rVV10 spin–orbit single point in our DFT code (144 atoms): 18 s on one H200.", "r²SCAN+rVV10 spin–orbit single point with a search for a lower electronic state in our DFT code (145 atoms): 65 s on one H100.", "r²SCAN+rVV10 single point in our DFT code (256 atoms): 119 s on 32 vCPUs (AMD EPYC).", "r²SCAN+rVV10 relaxation in our DFT code (257 atoms): 42 s on one H100.", "HSE06 search for a lower electronic state in our DFT code, 3 runs (145 atoms): 45 to 55 s each on one H200.", "screened hybrid single point with a search for a lower electronic state in our DFT code, 3 runs (145 atoms): 68 to 156 s each on one H200.", "r²SCAN+rVV10 spin–orbit single point with a search for a lower electronic state in our DFT code, 3 runs (145 atoms): 15 to 45 s each on one H200.", "r²SCAN+rVV10 relaxation in our DFT code, 3 runs (257 atoms): 20 to 30 s each on one H200.", "r²SCAN+rVV10 search for a lower electronic state in our DFT code, in which at least one calculation stopped for want of memory (145 atoms): 255 s on 16 vCPUs (AMD EPYC).", "r²SCAN+rVV10 search for a lower electronic state in our DFT code (145 atoms): 15 s on one H200."]}